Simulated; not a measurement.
{"series": "Mo(PhEt)2* (PhEt is ethylbenzene, C8H10), on the clean faces of conductors", "what_changes": "the face", "about": "These values are gathered from the members' own records, and the series may have further members that aren't given here. A pair of members is compared in the methods that have both. The methods disagree on it if two put it in opposite orders, each by more than any stated margin, and it's otherwise too close to tell if one is within that margin. Signs are counted likewise. A percentage is null where the mean size is within the margin. Agreement between methods doesn't show that they're right.", "quantities": [{"quantity": "the energy of Mo(PhEt)2(g) → Mo(PhEt)2*, in eV", "methods_and_checks": ["Plane-wave PAW DFT. rev-vdW-DF2 made the structures and vibrations, from starts that learned potentials proposed, and r²SCAN+rVV10, optB88-vdW and RPBE are single points on those structures. optB88-vdW is close kin to rev-vdW-DF2, so their agreement shows little, and RPBE has no dispersion, so it binds large fragments too weakly. A star marks what is adsorbed. Each fragment is alone in its cell on a clean face, where a film that grows is crowded and rough. Energies are electronic, with no zero-point energy unless they say so. Against 9 binding energies of H, O and small molecules on Ru, Rh and Ir, derived from measurements, the mean absolute error was 0.33 eV (29% of the mean size) in rev-vdW-DF2, 0.49 (43%) in r²SCAN+rVV10, 0.33 (29%) in optB88-vdW and 0.29 (25%) in RPBE. In rev-vdW-DF2, all of them were too strong. RPBE's error is mostly that of NH₃ and two alkanes, which it binds too weakly or not at all. In rev-vdW-DF2, 7 differences between them of over 0.2 eV (0.61 on average) were 25% off, and 100% had the right sign. So rev-vdW-DF2 missed our pass mark (0.2 eV and 25%, with differences under 50% off and 85% right in sign). Trends between faces are barely tested. No measured case had a halogen, a precursor or a large ligand, or was on Mo or a compound. In all 26 whole reactions that were checked against tabulated enthalpies (of metal halides, carbonyls and RuO₄), all four methods put the way from the gaseous precursor to the film too far uphill, by a mean 1.6 to 1.9 eV a molecule (47% to 57% of the mean size). Their spread doesn't show this error, and how it's shared among the steps is unknown."], "members": [{"member": "Mo(110)", "rev-vdW-DF2": -2.2, "r²SCAN+rVV10": -2.51, "optB88-vdW": -2.11, "RPBE": 0.21}, {"member": "Mo(111)", "note": "It has a ring that lies on the slab, and holds its Mo by only one carbon, so it's well on the way to splitting. In DFT 2 of its 5 starts didn't stay whole, and the lowest of those became MoH(PhEt)* + cyclo[C(CH2CH3)CHCCHCHCH]*, so this minimum may be a high and short-lived one, whose energy is no guide to how strongly the face binds it.", "rev-vdW-DF2": -2.61, "r²SCAN+rVV10": -3.02, "optB88-vdW": -2.61, "RPBE": 0.31}, {"member": "Mo(321)", "note": "It has a ring that lies on the slab, and holds its Mo by only one carbon, so it's well on the way to splitting.", "rev-vdW-DF2": -5.75, "r²SCAN+rVV10": -6.38, "optB88-vdW": -5.53, "RPBE": -2.89}], "agreement": {"margin": 0.05, "all methods but RPBE": {"on_each_member's_sign": {"agree": 3, "disagree": 0}, "on_each_pair's_order": {"agree": 3, "disagree": 0}}, "all methods": {"on_each_member's_sign": {"agree": 1, "disagree": 2}, "on_each_pair's_order": {"agree": 2, "disagree": 1}}, "r²SCAN+rVV10 against rev-vdW-DF2": {"on_each_member's_sign": {"agree": 3, "disagree": 0}, "on_each_pair's_order": {"agree": 3, "disagree": 0}, "mean_difference": -0.45, "mean_absolute_difference_as_percent_of_the_mean_size": 12.8, "mean_absolute_difference_in_changes_between_members_as_percent_of_their_mean_size": 9.0}, "optB88-vdW against rev-vdW-DF2": {"on_each_member's_sign": {"agree": 3, "disagree": 0}, "on_each_pair's_order": {"agree": 3, "disagree": 0}, "mean_difference": 0.103, "mean_absolute_difference_as_percent_of_the_mean_size": 2.9, "mean_absolute_difference_in_changes_between_members_as_percent_of_their_mean_size": 6.2}, "RPBE against rev-vdW-DF2": {"on_each_member's_sign": {"agree": 1, "disagree": 2}, "on_each_pair's_order": {"agree": 2, "disagree": 1}, "mean_difference": 2.73, "mean_absolute_difference_as_percent_of_the_mean_size": 77.6, "mean_absolute_difference_in_changes_between_members_as_percent_of_their_mean_size": 14.4}}}]}